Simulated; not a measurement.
{"material": "amorphous SiO₂/largely crystalline HfO₂ with an oxide layer of 50% Ga and 50% Yb", "family": "dipole layers between amorphous silica and largely crystalline hafnia", "design": {"dopant": "Ga", "codopant": "Yb", "share": 50}, "added_cations_1e14_per_cm2": {"Ga": 3.63, "Yb": 3.63}, "method": "Learned potentials made this structure. NEP89 quenched the two films, and PET-MAD relaxed them, and then, with every mass set to 25 u, melted the middle of the stack at 5000 K, held it at 3200 K for 4.5 ps, cooled it to 1400 K in 9 ps and then to 100 K, and relaxed it. r²SCAN in VASP at 420 eV (PAW, Γ point, dipole correction) then relaxed it for up to 12 steps, towards 0.12 eV/Å. Atoms tagged 0 stayed where the potentials put them, and those tagged 2 moved as one body. A threshold shift is the vacuum step of a blank, which is the same stack with a layer of HfO₂, less this stack's. The learned potential is poor for open 4f shells, so it melted Lu in place of Yb, and only the DFT relaxation tells the two apart. There Yb is trivalent, with its 4f electrons held in the core, so their levels are left out of the gap. Our DFT code has no PAW file of Eu, Gd or Yb with 4f in the core, so VASP calculated these cells. The undoped ones are our DFT code's.", "check_against_measurements": "This method missed its check: for six elements, differences between mean shifts were 0.32 V off, where 0.25 was allowed and predicting no change gives 0.44. That supports a large change's direction, and not its size. The other quantities are unchecked. No measured shift was compared for Ga. No measured shift was compared for Yb.", "limits": "There is no silicon channel, gate metal or fixed charge, and the layer was put at the interface by hand. The potentials have no explicit long-range electrostatics. PET-MAD's energies favour large dipoles more than r²SCAN's do, so it probably exaggerates differences between layers. The slab's free faces can set its gap. The melt's height is fixed by an assumed volume for each oxide, which the added thickness mostly repeats.", "note": "This is one small glass. Its step scatters from glass to glass by 0.6 to 1.2 V, depending on the layer, so only the mean of many is a prediction. A state's shares are of its weight inside VASP's PAW spheres, and another division would give other shares.", "zero_of_the_shifts": "The blank only adds HfO₂ to HfO₂, which should shift nothing, yet its vacuum step lies 0.26 ± 0.05 V from that of the stack with no layer, for an unknown cause. So the zero of these shifts is unsure by about that much, and those from the blank were mostly more negative than the measured ones.", "threshold_shift_of_all_cells_V": {"mean": 0.029, "standard_error": 0.077, "cells": 128, "mean_from_the_stack_with_no_layer": 0.294}, "r2SCAN": {"vacuum_step_hafnia_less_silica_eV": -1.252, "slab_gap_eV": 3.35, "highest_filled_state_shares": {"O": 0.93, "Si": 0.0, "Hf": 0.05, "Ga": 0.01, "Yb": 0.01}, "lowest_empty_state_shares": {"O": 0.34, "Si": 0.03, "Hf": 0.23, "Ga": 0.34, "Yb": 0.05}, "threshold_shift_V": -0.241, "largest_force_left_eV_per_angstrom": 1.325, "dopants": {"Ga": {"effective_coordination_number": 4.09, "oxygen_bond_angstrom": 1.882, "share_of_its_oxygens_on_Si": 0.47, "share_of_its_oxygens_on_Hf": 0.67}, "Yb": {"effective_coordination_number": 5.37, "oxygen_bond_angstrom": 2.221, "share_of_its_oxygens_on_Si": 0.27, "share_of_its_oxygens_on_Hf": 0.77}}, "Si_O_Si_bridges": 40, "oxygens_on_one_Si": 17, "O_O_bonds": 0}, "HSE06_on_that_structure": {"slab_gap_eV": 4.411}, "structure_from_the_learned_potentials": {"cell_angstrom": [10.5, 10.5, 29.0], "elements": "O Si Si O O Si Si O O Si O O Si O O O O O Si O O O O O O O O O Si O O Si O O O Si Si O O O Si O O O Si O O Si O O Si Si Si O Si O O O O Si O O Si Si Si O Si Si O O O O Hf Hf O Hf Hf O O O Hf Hf O O O O O O O O O O Hf O O O Hf Hf Hf O O O O O O Hf O Hf O O O O O O O O O Hf Hf Hf O O O Hf O O O Hf O O Hf Hf Hf O O Hf O O Hf O O Hf O Hf O O Ga O Ga Yb Yb O Yb Ga O O O Yb O Ga O O O O", "tags": "10001011111010010011000010101010111011110000100001011100011010100010011012111211221212221212222112122111222112121122222121111112121121222211112211111111111111111111", "positions_angstrom": [[10.238, 0.226, 9.886], [2.773, 7.508, 6.202], [5.548, 6.995, 7.006], [3.584, 1.217, 7.947], [1.196, 2.266, 8.896], [3.217, 6.475, 8.712], [9.84, 5.765, 10.721], [5.489, 1.041, 16.798], [2.602, 0.872, 10.569], [6.563, 0.649, 11.023], [8.786, 2.33, 9.236], [2.497, 7.604, 7.801], [4.482, 8.262, 16.685], [8.548, 8.969, 6.044], [0.393, 4.509, 6.78], [7.535, 0.646, 12.376], [6.854, 7.806, 7.518], [10.115, 5.268, 9.144], [2.78, 1.831, 9.291], [5.242, 10.383, 11.411], [9.142, 8.653, 8.614], [6.147, 5.694, 6.244], [2.276, 0.732, 5.814], [8.913, 0.657, 7.581], [0.739, 5.199, 11.374], [10.33, 0.14, 5.437], [2.993, 5.183, 12.724], [8.212, 4.478, 7.488], [6.108, 1.151, 15.347], [4.796, 1.503, 5.664], [8.373, 5.282, 11.246], [2.027, 4.667, 6.734], [2.992, 6.418, 10.306], [6.697, 2.66, 15.2], [6.221, 2.144, 10.302], [0.05, 9.358, 9.035], [5.364, 3.434, 9.676], [7.048, 3.89, 13.035], [4.15, 2.673, 12.424], [7.402, 0.184, 15.096], [6.69, 4.342, 6.945], [7.545, 0.778, 5.321], [4.416, 7.71, 6.05], [2.776, 3.269, 6.324], [8.305, 0.017, 13.683], [5.593, 3.934, 8.087], [2.401, 5.958, 5.766], [9.656, 5.201, 7.596], [9.346, 6.672, 6.985], [6.142, 6.223, 12.795], [8.824, 0.057, 6.049], [10.301, 1.874, 9.703], [0.654, 8.299, 11.542], [1.06, 8.551, 9.982], [1.202, 10.078, 6.142], [2.55, 5.073, 8.222], [4.798, 6.534, 8.366], [9.846, 7.335, 11.256], [3.778, 3.08, 9.712], [6.364, 1.635, 6.078], [5.864, 4.644, 10.664], [6.475, 1.238, 7.66], [6.874, 5.063, 11.881], [3.366, 1.736, 6.431], [7.773, 1.135, 8.643], [0.888, 9.844, 7.732], [2.152, 5.987, 11.634], [8.456, 7.984, 7.31], [6.737, 3.186, 5.833], [0.693, 9.674, 12.386], [7.436, 0.049, 9.797], [1.851, 8.677, 5.548], [1.054, 0.593, 19.532], [4.571, 2.187, 23.254], [6.184, 7.21, 19.702], [8.04, 8.288, 19.484], [2.977, 4.694, 16.513], [2.82, 1.038, 23.678], [4.429, 4.119, 14.631], [6.709, 1.968, 19.232], [2.818, 10.104, 22.15], [6.323, 10.102, 22.148], [6.235, 5.493, 15.975], [4.57, 3.44, 21.672], [3.074, 8.805, 16.112], [6.322, 8.73, 23.618], [9.821, 8.729, 23.63], [8.081, 8.692, 21.667], [3.284, 6.273, 15.47], [2.818, 6.291, 23.679], [2.802, 10.15, 20.127], [4.57, 0.715, 21.863], [9.818, 4.849, 22.154], [8.07, 5.967, 21.859], [6.321, 1.038, 23.677], [10.208, 7.946, 16.454], [6.16, 5.712, 18.178], [4.57, 7.437, 23.25], [7.924, 4.258, 15.604], [1.062, 8.691, 21.667], [8.073, 3.442, 21.67], [2.296, 2.198, 19.039], [6.297, 9.749, 20.059], [1.184, 9.418, 18.373], [1.069, 0.718, 21.861], [2.817, 4.85, 22.157], [4.569, 5.964, 21.864], [1.111, 3.812, 19.464], [6.38, 4.517, 19.871], [6.322, 3.479, 23.625], [0.783, 0.604, 16.231], [8.072, 0.718, 21.858], [4.516, 4.265, 17.756], [4.509, 6.981, 17.745], [1.069, 3.44, 21.674], [2.816, 8.73, 23.618], [6.32, 6.289, 23.677], [8.072, 2.185, 23.252], [6.32, 4.851, 22.154], [5.049, 6.092, 14.495], [4.571, 8.69, 21.667], [5.036, 1.072, 14.158], [9.769, 4.705, 19.937], [0.47, 2.063, 15.013], [9.905, 10.018, 20.115], [9.666, 0.982, 13.764], [9.906, 7.381, 19.364], [8.072, 7.437, 23.25], [7.984, 4.299, 17.704], [9.816, 3.477, 23.628], [6.437, 0.218, 18.32], [1.185, 9.216, 16.462], [1.067, 7.438, 23.251], [1.268, 4.884, 17.691], [9.817, 6.286, 23.679], [9.82, 10.099, 22.152], [9.82, 1.034, 23.679], [1.068, 5.966, 21.863], [4.407, 8.277, 19.634], [10.415, 2.358, 11.239], [10.106, 2.227, 19.306], [8.243, 3.28, 19.512], [2.82, 3.48, 23.63], [1.069, 2.184, 23.256], [1.789, 7.432, 12.305], [9.605, 3.248, 15.674], [2.871, 3.524, 13.485], [7.933, 9.544, 17.871], [0.396, 0.941, 12.196], [3.614, 0.627, 12.365], [4.412, 3.134, 19.537], [1.987, 3.476, 15.215], [9.79, 6.073, 17.559], [5.556, 2.95, 13.601], [7.803, 6.958, 17.856], [5.594, 8.016, 15.513], [4.862, 9.35, 17.908], [8.095, 8.074, 15.7], [8.642, 8.968, 13.86], [1.02, 8.109, 19.836], [8.815, 6.015, 15.511], [2.672, 7.398, 19.726], [1.715, 1.778, 13.33], [2.862, 4.544, 20.095]]}, "structure_after_r2SCAN": {"cell_angstrom": [10.5, 10.5, 29.0], "elements": "O Si Si O O Si Si O O Si O O Si O O O O O Si O O O O O O O O O Si O O Si O O O Si Si O O O Si O O O Si O O Si O O Si Si Si O Si O O O O Si O O Si Si Si O Si Si O O O O Hf Hf O Hf Hf O O O Hf Hf O O O O O O O O O O Hf O O O Hf Hf Hf O O O O O O Hf O Hf O O O O O O O O O Hf Hf Hf O O O Hf O O O Hf O O Hf Hf Hf O O Hf O O Hf O O Hf O Hf O O Ga O Ga Yb Yb O Yb Ga O O O Yb O Ga O O O O", "tags": "10001011111010010011000010101010111011110000100001011100011010100010011012111211221212221212222112122111222112121122222121111112121121222211112211111111111111111111", "positions_angstrom": [[10.218, 0.199, 9.912], [2.773, 7.508, 6.202], [5.548, 6.995, 7.006], [3.584, 1.217, 7.947], [1.155, 2.258, 8.945], [3.217, 6.475, 8.712], [9.882, 5.655, 10.715], [5.154, 1.276, 16.887], [2.59, 0.759, 10.479], [6.448, 0.665, 11.035], [8.774, 2.32, 9.259], [2.497, 7.604, 7.801], [4.369, 7.878, 15.826], [8.548, 8.969, 6.044], [0.393, 4.509, 6.78], [7.273, 0.882, 12.497], [6.854, 7.806, 7.518], [10.115, 5.268, 9.144], [2.746, 1.801, 9.281], [5.18, 10.322, 11.426], [9.142, 8.653, 8.614], [6.147, 5.694, 6.244], [2.276, 0.732, 5.814], [8.913, 0.657, 7.581], [0.8, 5.12, 11.35], [10.33, 0.14, 5.437], [3.157, 5.13, 12.523], [8.212, 4.478, 7.488], [5.647, 1.222, 15.362], [4.796, 1.503, 5.664], [8.451, 5.034, 11.136], [2.027, 4.667, 6.734], [2.981, 6.5, 10.292], [6.495, 2.554, 14.904], [6.112, 2.138, 10.305], [0.05, 9.358, 9.035], [5.291, 3.408, 9.626], [6.857, 4.065, 12.961], [4.018, 2.508, 12.245], [6.962, 0.199, 15.198], [6.69, 4.342, 6.945], [7.545, 0.778, 5.321], [4.416, 7.71, 6.05], [2.776, 3.269, 6.324], [7.981, 0.125, 13.81], [5.593, 3.934, 8.087], [2.401, 5.958, 5.766], [9.656, 5.201, 7.596], [9.346, 6.672, 6.985], [6.342, 6.461, 12.313], [8.824, 0.057, 6.049], [10.278, 1.848, 9.764], [0.543, 8.201, 11.58], [0.968, 8.5, 10.036], [1.202, 10.078, 6.142], [2.55, 5.073, 8.222], [4.798, 6.534, 8.366], [9.777, 7.191, 11.314], [3.707, 3.085, 9.67], [6.364, 1.635, 6.078], [5.823, 4.633, 10.553], [6.475, 1.238, 7.66], [6.918, 5.094, 11.639], [3.366, 1.736, 6.431], [7.773, 1.135, 8.643], [0.888, 9.844, 7.732], [2.178, 5.975, 11.589], [8.456, 7.984, 7.31], [6.737, 3.186, 5.833], [0.477, 9.549, 12.474], [7.415, 0.099, 9.858], [1.851, 8.677, 5.548], [1.207, 0.191, 18.449], [4.783, 1.843, 22.434], [6.321, 6.943, 18.952], [8.292, 7.957, 18.726], [3.258, 4.831, 16.162], [3.032, 0.695, 22.858], [4.389, 4.041, 14.412], [7.273, 1.452, 18.399], [3.03, 9.761, 21.331], [6.535, 9.759, 21.329], [6.424, 5.417, 15.374], [4.782, 3.096, 20.852], [3.076, 8.793, 15.346], [6.535, 8.386, 22.799], [10.033, 8.386, 22.81], [8.293, 8.348, 20.848], [3.508, 6.42, 14.922], [3.03, 5.948, 22.859], [3.022, 9.789, 19.27], [4.783, 0.372, 21.043], [10.03, 4.506, 21.335], [8.282, 5.624, 21.039], [6.533, 0.694, 22.857], [10.335, 7.57, 15.724], [6.339, 5.418, 17.595], [4.782, 7.094, 22.431], [7.974, 4.064, 14.992], [1.274, 8.348, 20.848], [8.285, 3.098, 20.85], [2.479, 1.849, 18.213], [6.515, 9.457, 19.23], [1.449, 8.797, 17.598], [1.281, 0.375, 21.042], [3.029, 4.507, 21.337], [4.781, 5.621, 21.044], [1.314, 3.439, 18.753], [6.608, 4.135, 19.172], [6.534, 3.136, 22.805], [0.844, 0.428, 16.3], [8.284, 0.375, 21.039], [4.754, 4.012, 17.169], [4.473, 6.632, 17.054], [1.281, 3.097, 20.855], [3.028, 8.387, 22.799], [6.532, 5.946, 22.858], [8.284, 1.842, 22.433], [6.532, 4.508, 21.334], [5.169, 5.926, 13.876], [4.783, 8.346, 20.848], [4.591, 0.988, 14.21], [9.99, 4.369, 19.149], [0.599, 1.973, 15.071], [10.111, 9.692, 19.263], [9.445, 0.968, 13.937], [10.097, 7.01, 18.636], [8.284, 7.094, 22.43], [8.012, 4.06, 17.048], [10.028, 3.134, 22.809], [6.659, -0.189, 17.489], [1.163, 8.954, 15.718], [1.279, 7.095, 22.432], [1.486, 4.806, 17.17], [10.029, 5.942, 22.86], [10.032, 9.756, 21.333], [10.032, 0.691, 22.86], [1.28, 5.622, 21.044], [4.528, 8.034, 18.822], [10.338, 2.285, 11.32], [10.342, 1.914, 18.452], [8.464, 2.942, 18.746], [3.032, 3.137, 22.81], [1.281, 1.841, 22.437], [1.726, 7.368, 12.322], [9.761, 3.266, 15.461], [2.839, 3.438, 13.338], [8.161, 9.096, 17.064], [0.098, 0.833, 12.344], [3.458, 0.429, 12.311], [4.543, 2.609, 18.722], [2.025, 3.452, 15.012], [9.97, 5.673, 16.844], [5.459, 2.819, 13.33], [8.017, 6.582, 17.214], [5.622, 7.775, 14.747], [5.048, 8.965, 17.004], [8.026, 7.597, 15.191], [8.317, 9.09, 13.706], [1.256, 7.62, 19.093], [8.94, 5.708, 14.74], [2.932, 6.976, 19.134], [1.584, 1.52, 13.339], [3.1, 4.124, 19.302]]}, "run_times": ["melt and quench of 2 cells with the learned potential PET-MAD, 64 runs (164 atoms): 2,583 to 5,877 s each on 4 vCPUs (AMD EPYC, Intel Xeon).", "r²SCAN relaxation in VASP, 128 runs (164 atoms): 961 to 6,635 s each on 16 vCPUs (AMD EPYC, Intel Xeon).", "HSE06 single point in VASP, 4 runs (164 atoms): 1,147 to 1,885 s each on 16 vCPUs (AMD EPYC, Intel Xeon)."]}